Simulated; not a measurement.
{"formula": "CaRh2Ge2", "space_group": "P4/nmm", "property": "relaxed structure and formation energy", "method": {"name": "r²SCAN", "program": "dft", "known_error": "On alloys and other crystals with few anions or none in our tests, it missed measured formation enthalpies by 0.05 eV per atom and volumes by 1.5% on average. Its competing phases and elements may have used any of our builds. Put on one zero, their energies agreed within 0.13 meV per atom in nine of ten, but about one magnetic run in fifty ended in another state."}, "notes": ["A learned potential took the relaxation's first steps, and DFT finished it. No distortion of lower symmetry was looked for, except any that an order of spins or orbitals brings, so the crystal may be unstable against one.", "The hull is built from a list of measured and predicted phases of these elements, in the same method. Most of those were relaxed by a learned potential and then loosely by DFT, which in a few left the potential's cell as it was.", "In our tests the cohesive energies of 22 transition metals missed by 0.4 eV per atom on average, and a compound carries its elements' errors in proportion.", "The states at the Fermi level are averaged over about 0.1 eV.", "A label such as Rh1 counts that element's sites, in the structure's order.", "The formation energy is relative to fcc Ca, fcc Rh and diamond Ge."], "values": {"formation_energy_eV_per_atom": -0.792, "energy_above_hull_meV_per_atom": 75, "cohesive_energy_eV_per_atom": 4.94, "band_gap_eV": 0.0, "states_at_fermi_level_per_eV_per_atom": 0.43, "unenhanced_sommerfeld_coefficient_mJ_per_K2_per_mol_of_atoms": 1.02, "density_g_per_cm3": 7.29, "volume_Å3_per_atom": 17.81, "magnetic_order": "none", "dimensions_of_bonding": 3, "is_polar": false, "nearest_neighbours_Å": {"Rh–Ge": 2.46, "Ca–Rh": 3.21}, "neighbours": {"Ca": "8 Rh (4 at 3.21 and 4 at 3.28 Å) and 8 Ge (4 at 3.22 and 4 at 3.28 Å) [1 more Ge at 3.80 Å]", "Rh1": "4 Ge at 2.46 Å, 4 Rh at 2.97 Å and 4 Ca at 3.28 Å", "Rh2": "5 Ge (1 at 2.46 and 4 at 2.47 Å) and 4 Ca at 3.21 Å", "Ge1": "4 Rh at 2.47 Å, 4 Ge at 2.97 Å and 4 Ca at 3.28 Å [distorted cuboctahedron]", "Ge2": "5 Rh at 2.46 Å and 4 Ca at 3.22 Å [1 more Ca at 3.80 Å]"}, "lowest_mixture_of_other_formulas": [{"formula": "Ca3Rh4Ge4", "space_group": "I-43m", "share_of_atoms": 0.44, "formation_energy_eV_per_atom": -0.828, "structure_is_by_analogy": true}, {"formula": "CaRh6Ge4", "space_group": "P-6m2", "share_of_atoms": 0.293, "formation_energy_eV_per_atom": -0.705, "structure_is_from": "OQMD"}, {"formula": "Ca2Rh3Ge5", "space_group": "Ibam", "share_of_atoms": 0.267, "formation_energy_eV_per_atom": -0.704, "structure_is_from": "Alexandria"}], "energy_above_that_mixture_meV_per_atom": -33}, "structure": {"origin_choice": 2, "cell": {"a": 4.206, "c": 10.067}, "sites": [["Ca", "2c", 0.25, 0.25, 0.2504], ["Rh", "2a", 0.75, 0.25, 0], ["Rh", "2c", 0.25, 0.25, 0.6289], ["Ge", "2b", 0.75, 0.25, 0.5], ["Ge", "2c", 0.25, 0.25, 0.8733]], "relaxed_in": "r²SCAN", "before_relaxation": {"source": "a calculated one from the Alexandria database", "space_group": "P4/nmm", "origin_choice": 2, "cell": {"a": 4.263, "c": 10.06}, "sites": [["Ca", "2c", 0.25, 0.25, 0.2504], ["Rh", "2a", 0.75, 0.25, 0], ["Rh", "2c", 0.25, 0.25, 0.6284], ["Ge", "2b", 0.75, 0.25, 0.5], ["Ge", "2c", 0.25, 0.25, 0.8732]]}}, "notes_on_the_results": {"notes": ["The crystal lies 75 meV per atom above another structure of this formula, one from the Materials Project in space group I4/mmm. That structure has a formation energy of −0.867 eV per atom and 17.8 Å³ per atom, and is listed with 5 atoms in its primitive cell. On its own mesh of k-points, that structure's gap is zero in r²SCAN. The Materials Project or the COD lists a sample in that space group.", "No lower state came from starting with parallel or opposed spins."]}, "run_times": {"relaxation_and_ground_state": ["The learned potential PET-MAD, first guess at the structure, which DFT may not use (10 atoms): 12 s on 4 vCPUs (Intel Xeon).", "r²SCAN single point, 8 runs (10 atoms): from 6 s (196 k-points, light settings) to 52 s (196 k-points, spin-polarised, light settings) on 4 vCPUs (Intel Xeon), summing to 3.2 min.", "r²SCAN single point, 4 runs (20 atoms, spin-polarised, light settings): from 11 s (98 k-points) to 22 s (108 k-points) on 16 vCPUs, summing to 64 s.", "r²SCAN relaxation, 2 runs (10 atoms, 4 steps): 7 s (256 k-points) and 8 s (486 k-points) on 16 vCPUs.", "r²SCAN single point with band energies (10 atoms, 256 k-points, bands at 126 k-points): 7 s on 16 vCPUs (AMD EPYC).", "Together these used 37 vCPU-minutes."]}}